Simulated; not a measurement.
{"formula": "CeMo2SbO9", "space_group": "C2/c", "property": "Bader charges", "method": {"name": "r²SCAN+U (U = 1 eV on Ce and 2.7 eV on Mo), with Bader's analysis of the density", "program": "our DFT code", "known_error": "In our tests on over 100 crystals, our DFT code's and VASP's mean charges of an element differed by 0.01 e in the median, and by about 0.3 e at most, in perchlorates, where our DFT code's match a calculation with all the electrons."}, "notes": ["Sites are numbered by element in the order of the structure's list, and are given only where an element's atoms differ by 0.05 e or more.", "A Bader charge is not an oxidation state: in a salt it's usually smaller, and in an alloy it also counts how the atoms share the space.", "Our own script averages the atoms' charges, and gives any maximum of the density on a bond between two like atoms of a non-metal or metalloid to those atoms.", "The values leave out spin–orbit coupling.", "The remaining notes are on the crystal's structure and ground state.", "In our tests on UO₂, CeO₂ and CeF₃, the gap in r²SCAN+U was about 1 to 3 eV too narrow (against the measured gaps in Chen and Kaltsoyannis, J. Phys. Chem. C 126, 11426, 2022; Lukens et al., Chemical Science, 2023; and Itoh et al., Journal of Luminescence, 2009).", "r²SCAN+U can choose the wrong magnetic order, or give one to a crystal that really has none."], "caution": "The crystal's structure or ground state is in some doubt; see the notes after the results.", "values": {"mean_charges_e": {"Ce": 2.32, "Mo": 2.78, "Sb": 2.02, "O": -1.1}, "charges_of_unlike_sites_e": {"O1": -1.3, "O2": -1.01, "O3": -1.07, "O4": -1.01, "O5": -1.07, "O6": -1.04, "O7": -1.06, "O8": -1.16, "O9": -1.18}, "mean_basin_volumes_Å3": {"Ce": 17.3, "Mo": 11.1, "Sb": 23.2, "O": 17.0}}, "structure": {"cell": {"a": 13.158, "b": 14.568, "c": 10.949, "beta": 123.57}, "sites": [["Ce", "4e", 0, 0.124, 0.25], ["Ce", "4e", 0, 0.6754, 0.25], ["Mo", "8f", 0.1543, 0.1058, 0.0284], ["Mo", "8f", 0.2488, 0.186, 0.6984], ["Sb", "8f", 0.134, 0.4864, 0.5369], ["O", "8f", 0.0178, 0.443, 0.5986], ["O", "8f", 0.0773, 0.0181, 0.9027], ["O", "8f", 0.0848, 0.2107, 0.9424], ["O", "8f", 0.1224, 0.2634, 0.2796], ["O", "8f", 0.1438, 0.0874, 0.1808], ["O", "8f", 0.1431, 0.1609, 0.5137], ["O", "8f", 0.1831, 0.2637, 0.7582], ["O", "8f", 0.1918, 0.4076, 0.9292], ["O", "8f", 0.2049, 0.4209, 0.1971]], "relaxed_in": "r²SCAN+U (U = 1 eV on Ce and 2.7 eV on Mo)", "starting_structure": "a calculated one from the Materials Project"}, "ground_state": {"method": "r²SCAN+U", "program": "our DFT code", "energy_above_hull_meV_per_atom": 11, "magnetic_order": "ferromagnetic", "kind_of_order_is_decided_in_this_method": false}, "notes_on_the_results": {"notes": ["The remaining notes are on the crystal's structure and ground state.", "The magnetic order is undecided, since the lowest states are too close to rank with confidence."]}, "run_times": {"this_property": ["Our DFT code, r²SCAN+U single point with Bader charges (52 atoms, 48 k-points, spin-polarised): 3.7 min on 16 vCPUs (AMD EPYC)."]}}